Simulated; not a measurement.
{"formula": "CrP4", "space_group": "C2/c", "property": "magnetic order and moments", "units": {"net spin moment": "μB per formula unit", "spin moment of Cr": "μB"}, "notes": ["An atom's calculated moment is the spin within a sphere whose radius is about 0.4 of its shortest bond. That isn't what is measured: in an ionic crystal it leaves out part of the ion's spin, a tenth in one test. So no difference from a measured moment is worked out.", "A hybrid's magnetic order is among a few collinear orders from r²SCAN's search.", "A ground state's net spin moment is of the spins alone.", "A ground state's spin moment of Cr is of the spin within an atomic sphere.", "A ground state's magnetic order is among collinear orders.", "The starting structure is a calculated one from the Materials Project, with 10 atoms in the primitive cell.", "The ground states with a U are in PBE+U (U = 2.8 eV on Cr).", "Each ground state has the lowest of a few collinear magnetic orders, which needn't be the real crystal's.", "A method without structure_from relaxed the crystal itself. Its time sums all of its runs on this crystal, with any search of magnetic orders. A method with structure_from starts from that ground state, whose runs its time leaves out, and so does one with relaxed_again_from, which then relaxes the crystal by its own method. Runs on elements and free atoms, which many crystals share, are mostly left out too. Machines differ, so like runs' times can differ severalfold. K-points are counted before symmetry."], "calculated": {"the local density approximation": [{"method": "LDA", "program": "our DFT code", "values": {"magnetic order": "none", "net spin moment": 0.0, "spin moment of Cr": 0.0}, "vCPU_hours": 1.0, "longest_run": "Our DFT code, LDA single point with band energies (10 atoms, 360 k-points, bands at 452 k-points): 42 s on 16 vCPUs (Intel Xeon)"}], "GGAs": [{"method": "AM05", "program": "VASP 6.6.1", "values": {"magnetic order": "none", "net spin moment": 0.0, "spin moment of Cr": 0.0}}, {"method": "BLYP", "program": "our DFT code", "qualified_as": {"net spin moment": "in its own antiferromagnetic order"}, "values": {"magnetic order": "antiferromagnetic", "net spin moment": 0.0, "spin moment of Cr": 1.1}, "vCPU_hours": 2.0, "longest_run": "Our DFT code, BLYP single point with band energies (10 atoms, 600 k-points, bands at 414 k-points, spin-polarised): 35 s on 16 vCPUs (Intel Xeon)"}, {"method": "PBE", "program": "our DFT code", "values": {"magnetic order": "none", "net spin moment": 0.0, "spin moment of Cr": 0.0}, "vCPU_hours": 1.2, "longest_run": "Our DFT code, PBE single point with band energies (10 atoms, 320 k-points, bands at 1,524 k-points): 34 s on 16 vCPUs (Intel Xeon)"}, {"method": "PBEsol", "program": "our DFT code", "values": {"magnetic order": "none", "net spin moment": 0.0, "spin moment of Cr": 0.0}, "vCPU_hours": 1.0, "longest_run": "Our DFT code, PBEsol relaxation (10 atoms, 240 k-points, spin-polarised, 8 steps): 29 s on 16 vCPUs (Intel Xeon)"}, {"method": "revPBE", "program": "our DFT code", "qualified_as": {"magnetic order": "undecided", "net spin moment": "in its own antiferromagnetic order"}, "values": {"magnetic order": "antiferromagnetic", "net spin moment": 0.0, "spin moment of Cr": 0.27}, "vCPU_hours": 1.9, "longest_run": "Our DFT code, revPBE relaxation (20 atoms, 126 k-points, spin-polarised, 11 steps): 1.7 min on 16 vCPUs (Intel Xeon)"}, {"method": "RPBE", "program": "our DFT code", "qualified_as": {"magnetic order": "undecided", "net spin moment": "in its own antiferromagnetic order"}, "values": {"magnetic order": "antiferromagnetic", "net spin moment": 0.0, "spin moment of Cr": 0.55}, "vCPU_hours": 1.9, "longest_run": "Our DFT code, RPBE single point with band energies (10 atoms, 640 k-points, bands at 402 k-points, spin-polarised): 62 s on 16 vCPUs (AMD EPYC)"}], "GGAs with dispersion forces": [{"method": "BEEF-vdW", "program": "VASP 6.6.1", "qualified_as": {"magnetic order": "undecided", "net spin moment": "in its own antiferromagnetic order"}, "values": {"magnetic order": "antiferromagnetic", "net spin moment": 0.0, "spin moment of Cr": 0.58}}, {"method": "optB86b-vdW", "program": "VASP 6.6.1", "values": {"magnetic order": "none", "net spin moment": 0.0, "spin moment of Cr": 0.0}}, {"method": "optB88-vdW", "program": "VASP 6.6.1", "values": {"magnetic order": "none", "net spin moment": 0.0, "spin moment of Cr": 0.0}}, {"method": "PBE+D3", "program": "our DFT code", "values": {"magnetic order": "none", "net spin moment": 0.0, "spin moment of Cr": 0.0}, "vCPU_hours": 1.3, "longest_run": "Our DFT code, PBE+D3 relaxation (20 atoms, 126 k-points, spin-polarised, 9 steps): 58 s on 16 vCPUs (Intel Xeon)"}, {"method": "rev-vdW-DF2", "program": "VASP 6.6.1", "values": {"magnetic order": "none", "net spin moment": 0.0, "spin moment of Cr": 0.0}}, {"method": "revPBE+D3", "program": "our DFT code", "values": {"magnetic order": "none", "net spin moment": 0.0, "spin moment of Cr": 0.0}, "vCPU_hours": 1.0, "longest_run": "Our DFT code, revPBE+D3 relaxation (20 atoms, 126 k-points, spin-polarised, 8 steps): 27 s on 16 vCPUs (Intel Xeon)"}, {"method": "rVV10", "program": "VASP 6.6.1", "qualified_as": {"magnetic order": "undecided", "net spin moment": "in its own antiferromagnetic order"}, "values": {"magnetic order": "antiferromagnetic", "net spin moment": 0.0, "spin moment of Cr": 0.54}}, {"method": "vdW-DF-cx", "program": "VASP 6.6.1", "values": {"magnetic order": "none", "net spin moment": 0.0, "spin moment of Cr": 0.0}}, {"method": "vdW-DF2", "program": "VASP 6.6.1", "qualified_as": {"net spin moment": "in its own antiferromagnetic order"}, "values": {"magnetic order": "antiferromagnetic", "net spin moment": 0.0, "spin moment of Cr": 1.41}}, {"method": "vdW-DF3-opt2", "program": "VASP 6.6.1", "values": {"magnetic order": "none", "net spin moment": 0.0, "spin moment of Cr": 0.0}}], "meta-GGAs": [{"method": "LAK", "program": "VASP 6.6.1", "values": {"magnetic order": "ferromagnetic", "net spin moment": 2.0, "spin moment of Cr": 2.11}}, {"method": "MS2", "program": "VASP 6.6.1", "qualified_as": {"net spin moment": "in its own antiferromagnetic order"}, "values": {"magnetic order": "antiferromagnetic", "net spin moment": 0.0, "spin moment of Cr": 1.36}}, {"method": "OFR2", "program": "VASP 6.6.1", "values": {"magnetic order": "none", "net spin moment": 0.0, "spin moment of Cr": 0.0}}, {"method": "revTPSS", "program": "VASP 6.6.1", "values": {"magnetic order": "none", "net spin moment": 0.0, "spin moment of Cr": 0.0}}, {"method": "r²SCAN", "program": "our DFT code", "qualified_as": {"net spin moment": "in its own antiferromagnetic order"}, "values": {"magnetic order": "antiferromagnetic", "net spin moment": 0.0, "spin moment of Cr": 1.49}, "vCPU_hours": 2.8, "longest_run": "Our DFT code, r²SCAN relaxation (20 atoms, 60 k-points, spin-polarised, 7 steps): 41 s on 16 vCPUs (Intel Xeon)"}, {"method": "r²SCAN", "program": "VASP 6.6.1", "qualified_as": {"magnetic order": "undecided", "net spin moment": "in its own antiferromagnetic order"}, "notes": ["In our tests r²SCAN made most magnetic metals' net moments too large, a few by over half. A weak moment can be several times too large, and even a large one may not be real."], "values": {"magnetic order": "antiferromagnetic", "net spin moment": 0.0, "spin moment of Cr": 1.54}}, {"method": "r²SCAN+D3", "program": "our DFT code", "qualified_as": {"net spin moment": "in its own antiferromagnetic order"}, "values": {"magnetic order": "antiferromagnetic", "net spin moment": 0.0, "spin moment of Cr": 1.36}, "vCPU_hours": 2.4, "longest_run": "Our DFT code, r²SCAN+D3 relaxation (20 atoms, 140 k-points, spin-polarised, 7 steps): 62 s on 16 vCPUs (Intel Xeon)"}, {"method": "r²SCAN+D4", "program": "our DFT code", "qualified_as": {"net spin moment": "in its own antiferromagnetic order"}, "values": {"magnetic order": "antiferromagnetic", "net spin moment": 0.0, "spin moment of Cr": 1.4}, "vCPU_hours": 2.5, "longest_run": "Our DFT code, r²SCAN+D4 relaxation (20 atoms, 126 k-points, spin-polarised, 7 steps): 70 s on 16 vCPUs (Intel Xeon)"}, {"method": "r²SCAN+rVV10", "program": "our DFT code", "qualified_as": {"net spin moment": "in its own antiferromagnetic order"}, "values": {"magnetic order": "antiferromagnetic", "net spin moment": 0.0, "spin moment of Cr": 1.42}, "vCPU_hours": 2.7, "longest_run": "Our DFT code, r²SCAN+rVV10 single point (20 atoms, 360 k-points, spin-polarised): 48 s on 16 vCPUs (Intel Xeon)"}, {"method": "SCAN", "program": "VASP 6.6.1", "qualified_as": {"magnetic order": "undecided"}, "values": {"magnetic order": "ferromagnetic", "net spin moment": 2.0, "spin moment of Cr": 1.96}}], "functionals with a Hubbard U": [{"method": "PBE+U", "program": "our DFT code", "qualified_as": {"net spin moment": "in its own antiferromagnetic order"}, "values": {"magnetic order": "antiferromagnetic", "net spin moment": 0.0, "spin moment of Cr": 1.84}, "vCPU_hours": 1.8, "longest_run": "Our DFT code, PBE+U relaxation (10 atoms, 294 k-points, spin-polarised, 8 steps): 59 s on 16 vCPUs (Intel Xeon)"}], "hybrid functionals": [{"method": "B3LYP", "program": "our DFT code", "qualified_as": {"magnetic order": "undecided", "net spin moment": "in its own antiferromagnetic order"}, "values": {"magnetic order": "antiferromagnetic", "net spin moment": 0.0, "spin moment of Cr": 1.82}, "vCPU_hours": 27, "longest_run": "Our DFT code, B3LYP relaxation (20 atoms, 30 k-points, spin-polarised, 7 steps): 30 min on 16 vCPUs (Intel Xeon)"}, {"method": "HSE06", "program": "our DFT code", "qualified_as": {"magnetic order": "its energy against the other sort of order wasn't established", "net spin moment": "in its own antiferromagnetic order"}, "values": {"magnetic order": "antiferromagnetic", "net spin moment": 0.0, "spin moment of Cr": 1.81}, "vCPU_hours": 15, "longest_run": "Our DFT code, HSE06 relaxation (10 atoms, 60 k-points, spin-polarised, 4 steps): 7.9 min on 16 vCPUs (Intel Xeon)"}, {"method": "HSE06+D3", "program": "our DFT code", "qualified_as": {"magnetic order": "its energy against the other sort of order wasn't established", "net spin moment": "in its own antiferromagnetic order"}, "values": {"magnetic order": "antiferromagnetic", "net spin moment": 0.0, "spin moment of Cr": 1.63}, "vCPU_hours": 17, "longest_run": "Our DFT code, HSE06+D3 relaxation (10 atoms, 60 k-points, spin-polarised, 6 steps): 8.1 min on 16 vCPUs (AMD EPYC)"}, {"method": "HSEsol", "program": "our DFT code", "qualified_as": {"magnetic order": "its energy against the other sort of order wasn't established", "net spin moment": "in its own antiferromagnetic order"}, "values": {"magnetic order": "antiferromagnetic", "net spin moment": 0.0, "spin moment of Cr": 1.68}, "vCPU_hours": 23, "longest_run": "Our DFT code, HSEsol relaxation (20 atoms, 30 k-points, spin-polarised, 5 steps): 18 min on 16 vCPUs (Intel Xeon)"}, {"method": "PBE0", "program": "our DFT code", "qualified_as": {"magnetic order": "undecided", "net spin moment": "in its own antiferromagnetic order"}, "values": {"magnetic order": "antiferromagnetic", "net spin moment": 0.0, "spin moment of Cr": 1.79}, "vCPU_hours": 10, "longest_run": "Our DFT code, PBE0 single point (20 atoms, 30 k-points, spin-polarised): 9.8 min on 16 vCPUs (Intel Xeon)"}, {"method": "r²SCAN0", "program": "our DFT code", "qualified_as": {"magnetic order": "undecided", "net spin moment": "in its own antiferromagnetic order"}, "values": {"magnetic order": "antiferromagnetic", "net spin moment": 0.0, "spin moment of Cr": 1.98}, "vCPU_hours": 24, "longest_run": "Our DFT code, r²SCAN0 relaxation (20 atoms, 30 k-points, spin-polarised, 5 steps): 26 min on 16 vCPUs (Intel Xeon)"}, {"method": "r²SCANh", "program": "our DFT code", "qualified_as": {"magnetic order": "its energy against the other sort of order wasn't established"}, "values": {"magnetic order": "ferromagnetic", "net spin moment": 2.0, "spin moment of Cr": 2.13}, "vCPU_hours": 14, "longest_run": "Our DFT code, r²SCANh relaxation (10 atoms, 60 k-points, spin-polarised, 6 steps): 9.4 min on 16 vCPUs (Intel Xeon)"}]}}